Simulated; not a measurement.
{"material": "amorphous Al₂₉Ti₂₇Zr₂₅La₁₉ oxide", "nominal_atomic_percent": {"Al": 10.51, "La": 6.88, "O": 63.77, "Ti": 9.78, "Zr": 9.06}, "how_its_cells_were_made": "The learned potential PET-MAD-S 1.6 cooled 6 melts of about 100 atoms (starting temperature 3800 to 4400 K) at 83 to 96 K/ps, with its pressure corrected to DFT's, to 45% of their starting temperature, and then to 300 K in a few ps. VASP, in r²SCAN+rVV10 without spin, then relaxed each glass's atoms and volume at 0 K. Springs kept the hot anions from pairing. So fast a quench leaves more disorder than a real glass has, and the composition may really crystallise or unmix.", "cell": "Number 3 of 6. One cell's values scatter about the glass's.", "atoms_in_the_cell": {"Al": 11, "La": 7, "O": 65, "Ti": 10, "Zr": 9}, "structure": {"method": "A learned potential's quench, last relaxed in r²SCAN+rVV10 by our DFT code.", "cubic_cell_side_angstrom": 10.803, "positions_angstrom": {"Al": [[3.33, 0.94, 2.03], [7.69, 1.85, 10.67], [10.2, 6.62, 0.46], [2.21, 0.17, 5.1], [3.31, 3.6, 8.28], [0.1, 1.79, 1.25], [10.33, 4.58, 6.17], [8.9, 3.77, 1.76], [2.51, 5.95, 10.5], [0.97, 8.65, 4.82], [6.47, 1.56, 2.35]], "La": [[10.4, 3.92, 9.47], [9.78, 7.42, 7.82], [7.83, 9.47, 0.03], [7.79, 3.2, 4.67], [4.87, 3.97, 0.91], [7.95, 9.61, 4.35], [4.8, 0.48, 8.75]], "O": [[9.15, 5.04, 0.5], [7.91, 2.6, 7.23], [2.03, 10.48, 9.06], [5.39, 9.94, 10.48], [5.45, 9.57, 4.45], [6.46, 8.38, 1.69], [10.19, 1.55, 8.01], [0.72, 5.09, 4.99], [1.31, 7.48, 3.36], [9.71, 7.23, 2.05], [0.76, 5.87, 10.4], [6.5, 7.7, 9.69], [3.55, 0.37, 6.48], [10.01, 8.37, 4.38], [5.47, 5.22, 3.43], [6.73, 3.21, 10.15], [0.95, 10.31, 6.33], [0.99, 8.25, 8.7], [8.93, 7.27, 10.15], [7.26, 3.12, 2.17], [0.73, 5.06, 2.57], [1.73, 1.77, 2.33], [1.43, 1.77, 5.22], [9.62, 9.67, 9.05], [9.06, 5.76, 5.78], [2.15, 2.32, 8.47], [7.1, 0.7, 1.02], [4.38, 7.58, 2.77], [0.93, 7.59, 6.24], [6.5, 0.33, 6.79], [3.07, 6.23, 4.9], [3.54, 9.89, 1.84], [5.76, 5.47, 9.1], [4.89, 2.84, 8.11], [6.9, 1.0, 3.96], [5.39, 6.71, 6.38], [1.08, 10.13, 3.73], [7.32, 7.19, 4.07], [3.1, 5.67, 1.38], [4.34, 9.11, 8.0], [7.8, 8.02, 6.64], [0.34, 8.38, 0.43], [9.27, 2.38, 0.35], [2.79, 9.03, 5.19], [3.42, 1.34, 0.09], [10.07, 2.97, 5.57], [5.18, 2.77, 5.09], [3.54, 0.41, 3.87], [9.06, 9.97, 2.25], [0.39, 5.16, 7.55], [2.97, 6.97, 7.62], [6.43, 5.84, 1.0], [3.14, 4.45, 6.75], [7.56, 0.72, 9.28], [9.13, 0.34, 5.93], [2.92, 4.07, 3.67], [3.64, 7.34, 10.19], [0.48, 0.24, 0.41], [4.79, 1.95, 2.15], [6.58, 4.66, 6.13], [10.15, 2.66, 2.63], [0.98, 2.76, 0.04], [3.25, 4.56, 9.73], [8.85, 4.81, 3.26], [8.29, 5.2, 8.65]], "Ti": [[0.43, 9.6, 9.82], [7.42, 6.1, 10.13], [2.01, 5.99, 6.39], [8.14, 0.86, 7.54], [7.17, 6.59, 5.82], [3.91, 9.17, 3.69], [2.33, 5.82, 3.04], [6.17, 6.75, 2.64], [10.72, 1.19, 6.37], [1.89, 1.39, 9.99]], "Zr": [[1.08, 3.14, 3.75], [10.78, 9.13, 2.3], [4.62, 8.55, 0.71], [10.1, 6.28, 3.76], [6.61, 3.89, 8.16], [5.12, 0.8, 5.28], [4.9, 7.22, 8.34], [2.38, 9.06, 7.43], [4.54, 4.69, 5.16]]}}, "density": {"method": "The volume that VASP's r²SCAN+rVV10 gave after the learned potential's quench.", "known_error": "It was 4% from the measured density (root mean square) in 45 oxide glasses and dense films.", "g_per_cm3": 4.75}, "thermal_conductivity": {"method": "Calculated by the harmonic theory of Allen and Feldman, in r²SCAN+rVV10 without spin, by our plane-wave PAW DFT code. That relaxed the cell's atoms again at its volume, to 0.003 eV/Å, and found its force constants by perturbation theory, at 500 eV and Γ. They were interpolated to 4×4×4 wavevectors, with the long-ranged forces of the Born charges. A mode's diffusivity sums its couplings to the others by the heat flux, and we gave that sum's delta function a Gaussian's standard deviation of 1.2 meV, which is four spacings of the lower half of the modes. The modes have Bose–Einstein statistics, and the structure is frozen at every temperature. Anharmonicity, the long free paths of sound waves, any electrons' heat and a film's interfaces are left out.", "known_error": "It usually reads low, and it failed its check on films. For about 55 bulk oxide glasses at room temperature, it gave a median 0.8 of the measured value, and 0.65 to 1.1 for eight in ten. About a quarter of those were measured as diffusivities, which we multiplied by our own heat capacities. For 19 oxide and nitride films the median was 0.8 too, but that range was 0.5 to 1.6, and it predicted the changes between one laboratory's films no better than assuming none. In–Zn and In–Ga–Zn oxides read 0.45 to 0.75, and no oxide of Hf or Zr could be checked. Other temperatures are nearly unchecked, and the cold values can be much lower still, as Si₃N₄'s was at 100 K.", "at_300_k_w_per_m_k": 0.936, "along_x_y_and_z_at_300_k_w_per_m_k": [0.918, 0.928, 0.961], "by_temperature_w_per_m_k": {"100 K": 0.429, "150 K": 0.618, "200 K": 0.759, "250 K": 0.862, "300 K": 0.936, "400 K": 1.03, "500 K": 1.08, "600 K": 1.12}}, "dielectric_response": {"method": "Perturbation theory in r²SCAN+rVV10 by our DFT code, on a shifted 2×2×2 mesh, with the ions' part from the harmonic modes at Γ. One soft mode can dominate that part in a cell.", "known_error": "These weren't themselves checked against measurements. In 356 oxide cells both constants were a median 2% above those of a method in VASP, whose static constant erred by about 25% against measured oxides. That one was 1.6 to 1.8 times too high for five of nine films with much La or Zr, and only 0.4 to 0.6 of the four highest measured constants, those of Nb₂O₅, SrTa₂O₆, LaLuO₃ and a bismuth borate.", "electronic_dielectric_constant": 4.22, "static_dielectric_constant": 21.9, "mean_born_charges_e": {"Al": 2.96, "La": 4.31, "O": -2.35, "Ti": 4.46, "Zr": 5.03}}, "run_times": ["r²SCAN+rVV10 relaxation, perturbation theory with a field and Allen–Feldman sums in our DFT code (102 atoms): 581 s on 16 vCPUs (AMD EPYC)."]}